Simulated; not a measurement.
{"molecule": "BH2(NHMe)", "what": "The cross section and rate for the ionisation of (methylamino)borane by electrons, with its polarisability, in the gas", "formula": "CH6BN", "ligands": {"NHMe": "methylamido"}, "about": "Each species is calculated as one molecule in vacuum, in its lowest form found. Molecules are chosen to fill series, and some have never been made.", "series": ["The ions of MH2(NHMe), in the gas", "The ions of B(NHMe)X2, in the gas", "The ions of BH2X, in the gas", "The ions of BH₃₋ₙ(NHMe)ₙ, in the gas"], "method": {"structure": "The lowest form found of the neutral, a singlet, from starts that the learned potential OrbMol-v2 proposed. It was relaxed in ωB97X-D3(BJ), in PySCF.", "cross_section": "The binary-encounter-Bethe (BEB) model of Kim and Rudd (Phys. Rev. A 50, 3954), a formula with no fitted constant, on the binding and kinetic energies of Hartree–Fock orbitals from PySCF 2.15.1. Those are in def2-TZVP. The level with the largest share (100%) of the orbital that ωB97X-D3(BJ)'s ion lacks is moved to ωB97M-V's vertical ionisation energy, as is any that lies above that, and the others keep Hartree–Fock's energies, which are often too deep. The rates depend strongly on those levels, so they're rougher than the peak. It's the total over all the ions that a collision gives, but leaves out excitation followed by autoionisation. Orbitals of like energies are listed together.", "on_G₀W₀'s_levels": "The same sum, on ωB97X-D3(BJ)'s orbitals in that basis, with their binding energies from PySCF's G₀W₀ (density-fitted, by analytic continuation), and with no level moved. Each estimates a band of the photoelectron spectrum, without spin–orbit coupling, though beyond about 20 eV a real band often breaks up into satellites. Levels that DFT puts deeper than 40 eV only keep DFT's energies, and are marked so. A level's make-up is Löwdin's, in the free atoms' orbitals.", "dipole_and_polarisability": "ωB97M-V without its VV10 term, in PySCF, with all electrons in x2c-TZVPPall and diffuse functions. The polarisability is the electronic part alone, from the dipole in small static fields."}, "checks_against_measurements": ["On 13 measured peak cross sections of main-group molecules (etchants, CO2 and halides of Si, Ga, Ge and Sn), BEB on Hartree–Fock's levels is off by a mean of 1.54 Å² (20.6%), and it misses the limits that were set beforehand (20% in values, 50% in their differences, and 85% of those with the right sign). Its mean signed error is -9.8%, and its largest is 3.71 Å². Its differences between related molecules are 38% off, and 10 of the 11 that are clearly not zero have the right sign. On those 13, BEB on G₀W₀'s levels is off by 22.7%, and misses the limits too. On 7 more (alcohols, oxides of nitrogen and C2H2), which are too few to judge, the two are off by 12.5% and 20.6%, or 16.1% and 19.5% with a rough value for SiMe4.", "The rates, and the cross sections away from the peak, aren't checked.", "On 240 measured photoelectron bands up to 20 eV, of 50 small closed-shell molecules with no metal (matched in order), G₀W₀ is off by a mean of 0.24 eV (1.6%) and at most 1.0 eV, which passes the limit of 3% that was set beforehand. On 58 measured first bands of closed shells, many with heavy atoms, G₀W₀ is off by a mean of 0.15 eV (1.3%) and at most 0.5 eV, which passes the limit of 3% that was set beforehand. Radicals' aren't checked.", "On 16 measured polarisabilities (of hydrides, halides, three metallocenes and OsO4), ωB97M-V is off by a mean of 0.31 Å³ (3.6%), which passes the limit of 6% that was set beforehand, as do its trends. It had no case like this one, so this counts as unchecked."], "vertical_ionisation_energy_eV": {"ωB97M-V": 10.28, "PBE0-D3(BJ)": 10.17, "r²SCAN-D4": 10.11, "B2GP-PLYP-D3(BJ)": 10.28, "CCSD(T)": 10.38}, "Hartree–Fock_orbitals_[binding_eV,kinetic_eV,electrons]": [[11.0, 37.9, 2, "moved to the ionisation energy"], [12.5, 22.4, 2], [14.3, 32.3, 2], [15.3, 28.8, 2], [16.3, 27.2, 2], [17.3, 33.8, 2], [19.7, 33.9, 2], [25.0, 38.7, 2], [32.4, 49.2, 2], [206.2, 296.6, 2], [306.2, 435.9, 2], [423.3, 601.8, 2]], "BEB_cross_section_Å²": {"12 eV": 0.195, "15 eV": 0.798, "20 eV": 2.39, "30 eV": 4.94, "50 eV": 7.07, "70 eV": 7.54, "100 eV": 7.36, "200 eV": 5.84, "500 eV": 3.42, "1000 eV": 2.08}, "its_peak": {"eV": 76, "Å²": 7.56}, "BEB_rate_coefficient_for_Maxwellian_electrons_m³_per_s": {"kT = 2 eV": {"value": 1.3e-16, "with_the_methods'_highest_and_lowest_ionisation_energies": [1.2e-16, 1.4e-16]}, "kT = 3 eV": {"value": 1.2e-15, "with_the_methods'_highest_and_lowest_ionisation_energies": [1.1e-15, 1.2e-15]}, "kT = 5 eV": {"value": 8.5e-15, "with_the_methods'_highest_and_lowest_ionisation_energies": [8.4e-15, 8.8e-15]}, "kT = 10 eV": {"value": 4.8e-14, "with_the_methods'_highest_and_lowest_ionisation_energies": [4.8e-14, 4.9e-14]}}, "on_G₀W₀'s_levels": {"G₀W₀_levels_[binding_eV,kinetic_eV,electrons,make-up]": [[10.5, 38.5, 2, "65% N 2p"], [12.0, 22.7, 2, "51% H 1s, 38% B 2p"], [13.6, 33.2, 2, "37% H 1s, 23% C 2p"], [14.5, 28.8, 2, "38% H 1s, 30% C 2p"], [15.4, 27.7, 2, "51% C 2p, 28% H 1s"], [16.3, 35.5, 2, "34% N 2p, 26% C 2p"], [18.3, 34.5, 2, "49% N 2p, 22% H 1s"], [22.5, 40.0, 2, "34% C 2s, 32% H 1s"], [28.1, 49.9, 2, "51% N 2s"], [185.7, 296.1, 2, "99% B 1s", "DFT's"], [280.3, 435.5, 2, "99% C 1s", "DFT's"], [392.3, 601.3, 2, "100% N 1s", "DFT's"]], "BEB_cross_section_Å²": {"12 eV": 0.156, "15 eV": 0.884, "20 eV": 2.7, "30 eV": 5.43, "50 eV": 7.64, "70 eV": 8.1, "100 eV": 7.87, "200 eV": 6.21, "500 eV": 3.63, "1000 eV": 2.19}, "its_peak": {"eV": 74, "Å²": 8.11}, "BEB_rate_coefficient_for_Maxwellian_electrons_m³_per_s": {"kT = 2 eV": 1.3e-16, "kT = 3 eV": 1.3e-15, "kT = 5 eV": 9.4e-15, "kT = 10 eV": 5.3e-14}, "agreement": "Its first level, at 10.53 eV, is 2% above ωB97M-V's vertical ionisation energy. Its peak is 7% above that on Hartree–Fock's levels, and its rate at kT = 3 eV is 9% above theirs."}, "in_ωB97M-V": {"dipole_moment_D": 2.02, "mean_polarisability_Å³": 5.8}, "atoms_in_ωB97X-D3(BJ)_Å": "B 0.000 0.000 0.000; H 0.035 0.759 0.926; H -0.779 -0.910 -0.051; C 0.996 -0.632 -2.249; N 0.891 0.182 -1.048; H 1.987 -1.087 -2.336; H 0.254 -1.428 -2.202; H 0.810 -0.038 -3.150; H 1.548 0.946 -1.012", "run_times": ["ωB97X-D3(BJ) relaxations of a neutral species, with its vibrations, and its single points in four functionals and with spin–orbit coupling, and its ions at that structure, its Hartree–Fock orbitals and its dipole in small fields, in PySCF (9 atoms): 185 s on 4 vCPUs (AMD EPYC).", "ωB97X-D3(BJ) single points of a neutral and its cation, with the neutral's Hartree–Fock orbitals and G0W0 levels, in PySCF (9 atoms): 17 s on 4 vCPUs (Intel Xeon)."]}